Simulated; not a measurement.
{"title": "On bare bixbyite Y₂O₃(111), NbCl₅ converts the oxide: one Y atom leaves with Cl ligands, and the rest of the reagent stays", "sort": "conversion", "process": "A model of a step in thermal atomic layer etching. Materials and reagents are varied systematically, so this pair needn't be a known or workable etch.", "surface": "bare bixbyite Y₂O₃(111). The reacting atom is one of the top Y atoms, chosen for its low coordination. It starts with 5 O as neighbours.", "notation": "Each energy is that of its equation's right side less the left, so it's negative where energy is released. What isn't in square brackets is a gas.", "series": [{"series": "On oxides, NbCl₅ converts the oxide: a metal atom leaves with Cl ligands, and the rest of the reagent stays", "what_changes": "the surface", "here": "bare bixbyite Y₂O₃(111)"}, {"series": "On the (111) face of a bixbyite oxide, NbCl₅ converts the oxide: a metal atom leaves with Cl ligands, and the rest of the reagent stays", "what_changes": "the compound", "here": "Y₂O₃"}, {"series": "On bare bixbyite Y₂O₃(111), a reagent converts the oxide: one Y atom leaves with Cl ligands, and the rest of the reagent stays", "what_changes": "the reagent", "here": "NbCl₅"}], "method": {"slab": "The slab was cut from the bulk crystal, with 3 trilayers, of which the lowest is held. Its back is bare and relaxed. For this record DFT relaxed all but the 40 held atoms of the slab's 120 (Y₄₈O₇₂), in a periodic cell of 14.97 by 14.97 Å at 120° (1.94 nm²) that is 27.5 Å high.", "dft": "Plane-wave PAW DFT in our DFT code, with a cutoff of 570 eV (around which the plane waves fade out), the Γ point alone, Gaussian smearing of 0.02 eV and a dipole correction. Each gas is one molecule in a box, at the same cutoff. Structures were converged on r²SCAN+rVV10's own forces, to 0.03 eV/Å unless a doubt says otherwise, by our optimiser, in which a learned potential only chooses the next point. Each energy is then a single point with a search for lower electronic states, magnetic ones included. The values in HSE06-D3(BJ), rev-vdW-DF2, RPBE and ωB97M-V are such single points on r²SCAN+rVV10's structures, and not those methods' own minima or saddles. RPBE has no dispersion term, so can put a state that dispersion binds, as it does a large adsorbed molecule, far too high.", "search": "Each changed surface was searched with the potential PET-MAD-S 1.6, learned from r²SCAN without spin, with D3(BJ) added, in 432 relaxations from random starts, short hot dynamics, ligands placed anew and hops of anions. Only forms in which every ligand is whole and bonded to some metal atom or the new centre, and no other metal atom has moved by over 1.6 Å, were counted. Those counts include a deeper search, from new starts and with more moves of anions, for the surface with 1 Nb in place of its Y atom, and 2 Cl adsorbed. Molecules' shapes and spins were searched with the learned potential OrbMol-v2. DFT relaxed the lowest one or few of each, and its own lowest is given. A lower form may exist."}, "known_errors": ["This sort of step hasn't been checked against measurements on surfaces.", "A search with twice the effort and another seed led DFT to a form of one of the changed surfaces over 0.1 eV lower in 11 of 46 repeated cases (by up to 1.33 eV). Those repeats were made without any deeper search. On halides, slabs with 1.5 to 2.1 times the atoms changed 12 cases' energies by 0.076 eV on average (2.1% of their mean size), and by at most 0.22. VASP, on the same structures and where it found the same total moments, changed 26 cases' energies by 0.035 eV on average (1.3% of their mean size), and by at most 0.18. A finer k-mesh changed 24 cases' energies by 0.007 eV on average (0.2% of their mean size), and by at most 0.08.", "With two or more ligands on the atom, one search alone can miss a far lower form. ", "Molecules and crystals passed our check of the changes between like cases, against measured or tabulated enthalpies, which include the vibrations that these energies lack. r²SCAN+rVV10's mean errors, with their shares of the enthalpies' mean size, were 0.17 eV (5%) for 19 sublimations of halides, 0.10 eV (9%) for 13 gaseous dimers and adducts, 0.31 eV (33%) for 9 gas reactions that each exchange two to four F for Cl (half of it from InF₃ alone) and 0.33 eV (35%) for 4 reactions that form gaseous acetylacetonates. In the first two groups its values mostly lie above the enthalpies. On r²SCAN+rVV10's structures the four shares were 4, 8, 50 and 52% in HSE06-D3(BJ); 11, 10, 39 and 46% in rev-vdW-DF2; 43, 42, 41 and 53% in RPBE; 4, 5, 35 and 24% in ωB97M-V.", "Energies are electronic ones, extrapolated to no smearing, with no zero-point, thermal or entropy terms and no spin–orbit coupling. They hold for this slab and coverage, and the slab's size wasn't varied for this case.", "These are differences between minima. No barrier was calculated, nor any decomposition of the ligands, and each gas is the one written molecule, though some would condense or form larger ones.", "A conversion counts from the free reagent and the bare surface, so it includes the binding of all that stays. The merely adsorbed reagent may lie far lower, so a negative value doesn't show that the oxide is etched."], "values": [{"quantity": "energy of the conversion", "definition": "[the starting surface] + NbCl₅ → [the surface with 1 Nb in place of its Y atom, and 2 Cl adsorbed] + YCl₃", "eV": {"r²SCAN+rVV10": -4.8, "HSE06-D3(BJ)": -4.98, "rev-vdW-DF2": -4.3, "RPBE": -4.2, "ωB97M-V": -5.29}, "agreement": "The 4 methods with dispersion agree on the sign, and span 0.99 eV, or 21% of r²SCAN+rVV10's value. RPBE, without dispersion, has the same sign as r²SCAN+rVV10."}], "states": {"about": "All of these are r²SCAN+rVV10's, unless a key names another method. An atom's number is its place in the cell, and a bonded neighbour is any atom within about 1.3 times the sum of the covalent radii. A slab's gap and edges are those of the whole thin slab at its k-points, surface states and underside included, so they aren't the material's own. Where a molecule has no bound empty level, its LUMO is a state of its box. The dipole is the whole cell's, and is positive where its positive end is on top. Numbers differ from state to state. Positions are those of the reacting atom, its ligands and their bonded neighbours, or of the atoms around a vacancy, with the vacuum along +z.", "each": [{"state": "the starting surface", "formula": "Y₄₈O₇₂", "bonded_neighbours_Å": {"Y106": "O115 2.18, O80 2.20, O111 2.24, O109 2.24, O88 2.40"}, "bonds_that_tie_it_to_the_surface_Å": {"Y106": [2.18, 2.2, 2.24, 2.24, 2.4]}, "bader_charges_e": {"Y106": 2.19}, "gap_eV": {"r²SCAN+rVV10": 3.51, "HSE06-D3(BJ)": 4.38}, "band_edges_from_the_vacuum_eV": {"r²SCAN+rVV10": {"highest_filled": -5.7, "lowest_empty": -2.19}, "HSE06-D3(BJ)": {"highest_filled": -6.37, "lowest_empty": -1.99}}, "dipole_e_Å": 0.0}, {"state": "NbCl₅", "formula": "NbCl₅", "bonded_neighbours_Å": {"Nb1": "Cl6 2.27, Cl4 2.27, Cl5 2.27, Cl2 2.32, Cl3 2.32"}, "bader_charges_e": {"Nb1": 2.41, "Cl6": -0.47}}, {"state": "the surface with 1 Nb in place of its Y atom, and 2 Cl adsorbed", "formula": "NbY₄₇O₇₂Cl₂", "other_starts_relaxed_by_dft_lie_higher_by_eV": [0.0, 0.2, 0.2], "bonded_neighbours_Å": {"Nb120": "O114 1.88, O108 1.91, O80 1.93, O110 1.94, O88 2.17"}, "bonds_that_tie_it_to_the_surface_Å": {"Nb120": [1.88, 1.91, 1.93, 1.94, 2.17]}, "ligands'_bonds_to_metal_atoms_Å": ["Cl: Cl121–Y94 2.96, Cl121–Y102 2.87, Cl121–Y105 2.90", "Cl: Cl122–Y97 3.07, Cl122–Y99 2.81, Cl122–Y103 2.85"], "bader_charges_e": {"Nb120": 2.75, "Cl121": -0.82, "Cl122": -0.81, "sum over the ligands": -1.63}, "gap_eV": {"r²SCAN+rVV10": 3.56, "HSE06-D3(BJ)": 4.41}, "band_edges_from_the_vacuum_eV": {"r²SCAN+rVV10": {"highest_filled": -6.31, "lowest_empty": -2.74}, "HSE06-D3(BJ)": {"highest_filled": -6.98, "lowest_empty": -2.57}}, "dipole_e_Å": -0.68}, {"state": "YCl₃", "formula": "YCl₃", "bonded_neighbours_Å": {"Y1": "Cl3 2.44, Cl4 2.44, Cl2 2.44"}, "bader_charges_e": {"Y1": 2.15, "Cl2": -0.72, "Cl3": -0.72, "Cl4": -0.72}, "homo_lumo_gap_eV": {"r²SCAN+rVV10": 4.84, "HSE06-D3(BJ)": 5.5}}]}, "run_times": ["r²SCAN+rVV10 relaxation in our DFT code, with the learned potential PET-MAD choosing the steps, 5 runs (120 to 122 atoms): 65 to 194 s each on 16 vCPUs (AMD EPYC, Intel Xeon).", "r²SCAN+rVV10 single point in our DFT code, with a search for lower electronic states, 5 runs (120 to 122 atoms): 154 to 512 s each on 16 vCPUs (AMD EPYC, Intel Xeon).", "search for low forms with the learned potential PET-MAD and D3(BJ), 4 runs (122 atoms): 1,667 to 3,117 s each on 16 vCPUs (AMD EPYC).", "search for low forms with the learned potential PET-MAD and D3(BJ) (120 atoms): 2,345 s on 32 vCPUs (AMD EPYC).", "rev-vdW-DF2 single point in our DFT code, with a search for lower electronic states, 2 runs (120 to 122 atoms): 75 to 84 s each on 16 vCPUs (AMD EPYC).", "RPBE single point in our DFT code, with a search for lower electronic states, 2 runs (120 to 122 atoms): 60 to 83 s each on 16 vCPUs (AMD EPYC, Intel Xeon).", "HSE06-D3(BJ) single point in our DFT code, with a search for lower electronic states (120 atoms): 18 s on one H200.", "ωB97M-V single point in our DFT code, with a search for lower electronic states (120 atoms): 44 s on one H200.", "search for a molecule's low forms with the learned potential OrbMol-v2, 2 runs (4 to 6 atoms): 20 to 24 s each on 8 vCPUs (AMD EPYC).", "r²SCAN+rVV10 relaxation of a molecule in our DFT code, with the learned potential OrbMol-v2 choosing the steps, 2 runs (4 to 6 atoms): 17 to 29 s each on 16 vCPUs (AMD EPYC).", "r²SCAN+rVV10 single point of a molecule in our DFT code, with a search for lower electronic states, 2 runs (4 to 6 atoms): 63 to 67 s each on 8 vCPUs (AMD EPYC, Intel Xeon).", "rev-vdW-DF2 single point of a molecule in our DFT code, with a search for lower electronic states, 2 runs (4 to 6 atoms): 49 s each on 8 vCPUs (AMD EPYC).", "RPBE single point of a molecule in our DFT code, with a search for lower electronic states, 2 runs (4 to 6 atoms): 13 to 21 s each on 8 vCPUs (AMD EPYC, Intel Xeon).", "HSE06-D3(BJ) single point of a molecule in our DFT code, with a search for lower electronic states (6 atoms): 12 s on one H200.", "ωB97M-V single point of a molecule in our DFT code, with a search for lower electronic states (6 atoms): 22 s on one H200.", "HSE06-D3(BJ) single point in our DFT code, with a search for lower electronic states (122 atoms): 576 s on 16 vCPUs (AMD EPYC).", "ωB97M-V single point in our DFT code, with a search for lower electronic states (122 atoms): 3,900 s on 16 vCPUs (Intel Xeon).", "HSE06-D3(BJ) single point of a molecule in our DFT code, with a search for lower electronic states (4 atoms): 29 s on 8 vCPUs (Intel Xeon).", "ωB97M-V single point of a molecule in our DFT code, with a search for lower electronic states (4 atoms): 134 s on 8 vCPUs (AMD EPYC)."]}